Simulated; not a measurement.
{"formula": "Ni3Mo2O8(TeO3)", "space_group": "C2/m", "property": "band gap and magnetic moments under pressure", "method": {"name": "r²SCAN+U (U = 2.4 eV on Ni and 2.7 eV on Mo), from cells of slightly less and more volume with the shape and atoms relaxed, at 0 K", "program": "dft", "known_error": "In our tests of r²SCAN on nine mostly stiff crystals without moments, the gap's dE/d ln V was on average 1.0 eV from the measured one and its dE/dP 7 meV per GPa, though a soft crystal's error per GPa can be many times that, and those tests say nothing of a magnet's slopes."}, "notes": ["The slopes leave out spin–orbit coupling, which can change them.", "The remaining notes are on the crystal's structure and ground state.", "In our tests on oxides of divalent Mn or Ni, the gap in r²SCAN with a U was mostly too narrow, by up to 1.8 eV.", "r²SCAN+U can choose the wrong magnetic order, or give one to a crystal that really has none."], "values": {"gap_slope_with_pressure_meV_per_GPa": -27.8, "gap_slope_with_log_volume_eV": 2.86, "least_direct_gap_slope_with_log_volume_eV": 3.14, "log_moment_slope_with_log_volume": 0.0, "hydrostatic_bulk_modulus_GPa": 103}, "structure": {"cell": {"a": 9.581, "b": 8.772, "c": 10.097, "beta": 103.41}, "sites": [["Ni", "4i", 0.2391, 0, 0.8901], ["Ni", "8j", 0.2379, 0.1755, 0.6322], ["Mo", "4g", 0, 0.2856, 0], ["Mo", "4i", 0.4667, 0, 0.2628], ["Te", "4i", 0.0841, 0, 0.3154], ["O", "4i", 0.1191, 0, 0.692], ["O", "4i", 0.3682, 0, 0.6052], ["O", "4i", 0.3943, 0, 0.0642], ["O", "8j", 0.1157, 0.1633, 0.9429], ["O", "8j", 0.1195, 0.3461, 0.1698], ["O", "8j", 0.1269, 0.3436, 0.6969], ["O", "8j", 0.1349, 0.1657, 0.4325]], "relaxed_in": "r²SCAN+U (U = 2.4 eV on Ni and 2.7 eV on Mo)", "starting_structure": "a measured one from the Crystallography Open Database"}, "ground_state": {"method": "r²SCAN+U", "program": "dft", "energy_above_hull_meV_per_atom": 0, "band_gap_eV": 2.96, "band_gap_with_spin_orbit_eV": 2.95, "magnetic_order": "antiferromagnetic"}, "notes_on_the_results": {"notes": ["With 2% less and more volume (steps of 0.02 in ln V), and the shape and atoms relaxed, in the same magnetic order, the pressure changes by +2.16 and −1.97 GPa, which is a bulk modulus of 103 GPa. Each 1% of volume changes a by 0.28%, b by 0.27% and c by 0.50%, and the angles too.", "The r²SCAN+U gap changes by −58 meV when squeezed and by +57 meV when stretched, so dE/d ln V is 2.86 eV and dE/dP is −27.8 meV per GPa.", "The least direct gap changes by −63 meV when squeezed and by +63 meV when stretched, so its dE/d ln V is 3.14 eV and its dE/dP is −30.4 meV per GPa.", "The integral of the spin density's size, which is 0.36 μB per atom, changes by 0.00% when squeezed and by −0.01% when stretched, so d ln m/d ln V is 0.00."]}, "run_times": {"this_property": ["r²SCAN+U relaxation in a fixed cell, 7 runs (68 atoms, 60 k-points, spin-polarised): from 2.7 min (4 steps) to 5.2 min (6 steps) on 16 vCPUs (AMD EPYC), summing to 25 min.", "r²SCAN+U single point with band energies, 3 runs (68 atoms, 60 k-points, bands at 32 k-points, spin-polarised): 97 s to 1.8 min each on 16 vCPUs (AMD EPYC), summing to 5.2 min.", "Together these used 8.1 vCPU-hours."]}}